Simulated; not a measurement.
{"formula": "ZnGa2Se4", "space_group": "P-42m", "property": "self-trapping of a carrier as a small polaron", "of": {"carrier": "hole"}, "method": {"name": "r²SCAN supercell at one k-point, searched from several distortions in PBEsol, with the carrier's self-interaction avoided by taking its energy from an orbital of the distorted, neutral cell and its forces from a run with a twentieth of it, and corrected for the cell's size", "program": "VASP 6.6.1, with our DFT code for the permittivities, and pydefect 0.10.1 for the correction", "known_error": "In 34 cases in oxides and halides, of which only three were free holes, it agreed with measurement on whether a carrier traps itself."}, "notes": ["A starting distortion around a single atom was calculated for Se, and for no other element.", "The remaining notes are on the crystal's structure and ground state.", "The gap in r²SCAN is typically 20 to 30% too narrow, by our tests."], "caution": "The crystal's structure or ground state is in some doubt; see the notes after the results.", "values": {"trapping_energy_eV": 0.0}, "structure": {"cell": {"a": 5.463, "c": 5.635}, "sites": [["Zn", "1a", 0, 0, 0], ["Ga", "2f", 0.5, 0, 0.5], ["Se", "4n", 0.2659, 0.2659, 0.2394]], "relaxed_in": "r²SCAN", "starting_structure": "a calculated one from the Alexandria database"}, "ground_state": {"method": "r²SCAN", "program": "our DFT code", "energy_above_hull_meV_per_atom": 9, "magnetic_order": "none"}, "notes_on_the_results": {"notes": ["The supercell has 56 atoms, and its images lie 11.3 Å apart. In that cell, at one mean-value k-point, away from Γ, VASP relaxed three starting distortions with PBEsol, in which none bound the hole, and then the likeliest of them with r²SCAN. In r²SCAN, at that k-point, the undistorted cell's highest filled orbital is 88% on Se and 7% on Zn, counting only what lies within spheres about the atoms. The hole's level is the energy of the highest filled orbital of the distorted, neutral cell.", "A localised hole is only metastable, and costs 0.15 eV more than a free one at the valence-band top. So the trapping energy is given as 0. Its level lies 0.54 eV above that edge, and the distortion costs 0.69 eV.", "The carrier is shared by two Se, which close from 4.13 to 3.52 Å and hold 42% and 36% of its orbital.", "These energies already include pydefect's correction for the cell's small size, mostly for the ions' polarisation beyond it. It lowers the hole's energy by 0.11 eV and deepens its level by 0.20 eV, but those parts depend on the supercell, and only the totals belong to the crystal. The correction uses a high-frequency permittivity of 6.8 to 6.9 by axis, and a static permittivity of 9.9 to 10.2 by axis.", "The remaining notes are on the crystal's structure and ground state.", "The crystal lies 9 meV per atom above another structure of this formula, one from the Materials Project in space group I-4."]}, "run_times": {"this_property": ["Our DFT code, r²SCAN single point (7 atoms, 54 k-points): 7 s on 4 vCPUs (Intel Xeon).", "Our DFT code, r²SCAN DFPT Γ-point phonons, permittivity and Born charges with their ground state (7 atoms, 5×5×5 k-mesh, further k-points of its own for the field's response): 29 s on 16 vCPUs (AMD EPYC).", "pydefect, finite-size charge corrections: 3 s on 4 vCPUs (AMD EPYC)."]}}